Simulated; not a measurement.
{"formula": "Ag8SiS6", "space_group": "Pna2_1", "property": "relaxed structure and ground state", "method": {"name": "PBE", "program": "dft", "in_general": "The crystal is relaxed with density functional theory in a plane-wave PAW code, using PBE, a GGA functional, with spin. DFT starts from a learned potential's guess (PET-MAD or PET-OMat) where that lies near the starting structure, and from the starting structure too where the guess goes far. A few collinear magnetic orders are tried wherever a moment survives, and the relaxation keeps the starting symmetry unless such an order lowers it. All this is at 0 K, for perfectly ordered crystals, without zero-point energy, spin–orbit coupling, a Hubbard U or long-range dispersion forces."}, "values": {"volume_Å3_per_atom": 20.54, "density_g_per_cm3": 5.84, "formation_energy_eV_per_atom": -0.206, "band_gap_eV": 0.78, "least_direct_gap_eV": 0.78, "magnetic_order": "none"}, "structure": {"cell": {"a": 15.17, "b": 7.589, "c": 10.703}, "sites": [["Ag", "4a", 0.0137, 0.0215, 0], ["Ag", "4a", 0.0663, 0.2427, 0.2188], ["Ag", "4a", 0.063, 0.5705, 0.9084], ["Ag", "4a", 0.0912, 0.6313, 0.5694], ["Ag", "4a", 0.1291, 0.2863, 0.7496], ["Ag", "4a", 0.2284, 1.0065, 0.9759], ["Ag", "4a", 0.2385, 0.8827, 0.5917], ["Ag", "4a", 0.2384, 0.625, 0.7975], ["Si", "4a", 0.1229, 0.7433, 0.2339], ["S", "4a", 0.0086, 0.7346, 0.1155], ["S", "4a", 0.1132, 0.816, 0.755], ["S", "4a", 0.12, 0.5142, 0.3549], ["S", "4a", 0.123, 0.2675, -0.0135], ["S", "4a", 0.1244, 0.9737, 0.3525], ["S", "4a", 0.2376, 0.7322, 0.1166]], "relaxed_in": "PBE", "starting_structure": "a measured one from the Crystallography Open Database", "before_relaxation": {"space_group": "Pna2_1", "cell": {"a": 15.024, "b": 7.428, "c": 10.533}, "sites": [["Ag", "4a", 0.0158, 0.0078, 0], ["Ag", "4a", 0.0637, 0.2269, 0.2363], ["Ag", "4a", 0.0714, 0.5629, 0.9174], ["Ag", "4a", 0.0784, 0.5937, 0.5898], ["Ag", "4a", 0.1269, 0.2193, 0.7771], ["Ag", "4a", 0.2237, 0.9933, 0.9751], ["Ag", "4a", 0.2279, 0.8862, 0.5801], ["Ag", "4a", 0.2399, 0.6138, 0.7905], ["Si", "4a", 0.1235, 0.7294, 0.2498], ["S", "4a", 0.01, 0.7291, 0.1302], ["S", "4a", 0.114, 0.811, 0.7609], ["S", "4a", 0.1222, 0.4943, 0.3654], ["S", "4a", 0.1227, 0.2663, 0.0009], ["S", "4a", 0.1277, 0.9569, 0.3667], ["S", "4a", 0.2358, 0.7335, 0.1281]]}}, "measured": ["Measured at an unlisted temperature: a = 15.024 Å, b = 7.428 Å and c = 10.533 Å (Zeitschrift für Naturforschung B 32, 373, 1977; COD 7209375). The relaxed volume is 4.8% larger. In the measured cell, the relaxed fractional coordinates put the farthest atom 0.53 Å from its measured place. One Ag atom's 2 nearest Ag in the measured crystal lie at a mean of 3.09 Å, and in the relaxed one the same atoms lie at a mean of 3.41 Å. Either the calculation or the measurement may be at fault, since published coordinates are often much less sure than the cell."], "notes_on_the_results": {"notes": ["Relaxed Ag₈SiS₆: space group Pna2_1, 60 atoms in the primitive cell, 20.54 Å³ per atom, 5.84 g/cm³", "Neighbours: Ag1 has 3 S (2 at 2.50 and 1 at 2.62 Å) and 3 Ag (1 at 2.99, 1 at 3.17 and 1 at 3.27 Å). Ag2 and Ag3 have 4 S at 2.60 to 2.91 Å and 4 Ag at 2.92 to 3.28 Å. Ag4 has 3 S (1 at 2.45, 1 at 2.50 and 1 at 3.20 Å, the nearest two 157° apart) and 7 Ag at 2.95 to 3.31 Å [2 more S at 3.45 to 3.52 Å]. Ag5 has 3 S (1 at 2.51 and 2 at 2.54 Å) and 2 Ag at 2.92 and 3.10 Å [AgS₃ trigonal plane]. Ag6 and Ag7 have 4 S (3 at 2.54 to 2.69 and 1 at 3.17 to 3.28 Å) and 3 Ag at 2.95 to 3.27 Å [AgS₄, with angles of 86 to 146°; more S from 3.68 Å]. Ag8 has 2 S at 2.43 and 2.45 Å (171° apart) and 4 Ag at 2.94 to 3.21 Å. Si has 4 S (2 at 2.15, 1 at 2.16 and 1 at 2.17 Å) [SiS₄ tetrahedron]. S1 and S5 have 1 Si at 2.15 to 2.16 Å and 4 Ag (3 at 2.45 to 2.67 and 1 at 3.17 to 3.20 Å). S2 has 6 Ag (5 at 2.43 to 2.79 and 1 at 3.28 Å). S3 has 1 Si at 2.17 Å and 4 Ag at 2.50 to 2.91 Å. S4 has 6 Ag at 2.50 to 2.64 Å. S6 has 1 Si at 2.15 Å and 3 Ag (1 at 2.51, 1 at 2.57 and 1 at 2.69 Å). The shortest Ag–Si distance is 3.64 Å.", "DFT ends in this structure both from the starting structure and from a learned potential's guess.", "Formation energy: −0.206 eV per atom, from fcc Ag (space group Fm-3m), Si (space group Fd-3m) and orthorhombic S₈ (space group Fddd).", "Magnetism: no moments survive from a start with parallel spins.", "Band gap (PBE): 0.78 eV, direct, at Γ."]}, "run_times": {"this_calculation": ["The learned potential PET-MAD, first guess at the structure, which DFT may not use (60 atoms): 17 s on 4 vCPUs (Intel Xeon).", "PBE single point, 5 runs (60 atoms): from 35 s (32 k-points) to 60 s (36 k-points) on 16 vCPUs (AMD EPYC), summing to 3.5 min.", "PBE relaxation, 2 runs (60 atoms): 79 s (16 k-points, 7 steps) and 1.9 min (12 k-points, 9 steps) on 16 vCPUs (AMD EPYC).", "PBE single point with band energies, 2 runs (60 atoms, 16 k-points): 28 s (bands at 4 k-points) and 89 s (bands at 42 k-points) on 16 vCPUs (AMD EPYC).", "Together these used 2.3 vCPU-hours."]}}